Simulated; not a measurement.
{"formula": "Pb7Cl2F12", "space_group": "P-6", "property": "phonon spectrum", "method": {"name": "harmonic phonons by finite displacements in r²SCAN", "program": "Our DFT code for the forces and phonopy 4.13 for the interpolation, with our own scripts for the force constants and sums", "known_error": "In our tests of r²SCAN, 11 of 136 crystals with a measured structure had an imaginary mode, and in 7 crystals whose lowest mode was at 20i to 73i cm⁻¹, VASP's lay within 9 cm⁻¹ of it."}, "notes": ["The force constants are from frozen waves at 4 distinct wavevectors, on a superlattice that is at least 7 Å across.", "The LO–TO splitting is from Born charges and ε∞ found by perturbation theory in our DFT code with r²SCAN.", "The zone's boundary is listed only where a wave doubles the cell.", "The dispersion's lines are in the reciprocal axes of the conventional cell, and run from Γ up to the wave that doubles the primitive cell. A point with * is interpolated, which is least sure for the lowest branches, and can make a real mode imaginary. At ζ = 0 the longitudinal modes have their shift for that direction. On a superlattice under 10 Å across, a low mode with * can be off by half or more, as one was in our test of HfVGe.", "A negative frequency is an imaginary one.", "The vibrations are calculated without spin–orbit coupling, which can shift them with such heavy atoms.", "The remaining notes are on the crystal's structure and ground state.", "Without spin–orbit coupling, the gap in r²SCAN of a halide of Tl or Pb is typically about 10% too narrow.", "With spin–orbit coupling a gap in r²SCAN is usually too narrow, so it needn't be nearer the real one than the gap without."], "caution": "Some of these results are doubtful; see the notes after them.", "structure": {"cell": {"a": 10.253, "c": 3.972}, "sites": [["Pb", "1a", 0, 0, 0], ["Pb", "3j", 0.4147, 0.1069, 0], ["Pb", "3k", 0.1132, 0.7143, 0.5], ["Cl", "1c", "1/3", "2/3", 0], ["Cl", "1f", "2/3", "1/3", 0.5], ["F", "3j", 0.1135, 0.278, 0], ["F", "3j", 0.432, 0.3836, 0], ["F", "3k", 0.0374, 0.4254, 0.5], ["F", "3k", 0.2073, 0.1302, 0.5]], "relaxed_in": "r²SCAN", "starting_structure": "a measured one from the Crystallography Open Database"}, "values": {"has_imaginary_modes": true, "most_imaginary_frequency_cm-1": -41, "most_imaginary_at": "Γ", "highest_frequency_cm-1": 361, "optical_frequencies_at_gamma_cm-1": [-41, 36, 36, 39, 39, 45, 48, 49, 49, 62, 62, 65, 80, 80, 81, 91, 94, 94, 97, 105, 105, 106, 114, 114, 126, 126, 129, 134, 134, 140, 158, 167, 170, 170, 170, 170, 178, 185, 185, 199, 214, 214, 224, 224, 228, 229, 237, 237, 245, 248, 248, 250, 262, 262, 284, 284, 317, 320, 320, 355], "frequencies_at_zone_boundary_cm-1": {"M": [-40, 24, 27, 27, 30, 36, 36, 43, 45, 45, 49, 52, 57, 64, 67, 73, 84, 87, 88, 96, 99, 99, 101, 110, 110, 113, 118, 129, 131, 133, 141, 141, 151, 156, 160, 172, 173, 174, 177, 179, 182, 204, 209, 213, 217, 223, 230, 233, 237, 238, 241, 242, 246, 250, 261, 262, 279, 285, 298, 310, 331, 344, 361], "A": [-29, 18, 18, 50, 50, 53, 55, 59, 59, 62, 62, 72, 72, 76, 76, 90, 90, 99, 102, 102, 110, 111, 111, 111, 116, 118, 118, 128, 131, 131, 131, 131, 141, 152, 152, 162, 162, 163, 169, 169, 176, 182, 189, 196, 196, 200, 200, 200, 220, 220, 226, 229, 229, 236, 237, 237, 297, 302, 309, 309, 318, 321, 321], "L": [-29, 24, 29, 49, 50, 52, 53, 54, 61, 62, 65, 69, 73, 77, 77, 86, 92, 99, 102, 104, 108, 109, 110, 113, 116, 120, 122, 125, 127, 130, 133, 136, 143, 152, 155, 163, 163, 165, 167, 171, 177, 184, 189, 192, 193, 203, 203, 204, 215, 215, 217, 220, 225, 237, 240, 240, 300, 304, 306, 311, 314, 320, 326]}, "dispersion_cm-1": {"(ζ, 0, 0)": {"ζ = 0": [-41, 0, 0, 0, 36, 36, 39, 44, 45, 48, 49, 49, 61, 62, 65, 80, 81, 90, 91, 94, 97, 101, 105, 106, 113, 114, 125, 126, 129, 134, 134, 140, 146, 158, 167, 170, 170, 170, 178, 179, 185, 199, 214, 214, 222, 224, 228, 229, 235, 237, 241, 245, 248, 250, 262, 262, 283, 284, 295, 317, 320, 354, 355], "ζ = 1/4*": [-41, 15, 15, 27, 34, 36, 37, 40, 44, 46, 49, 51, 56, 64, 70, 79, 83, 84, 88, 93, 101, 102, 103, 107, 111, 112, 123, 127, 129, 134, 138, 139, 147, 159, 163, 171, 172, 172, 178, 178, 183, 201, 211, 213, 220, 224, 230, 230, 236, 238, 241, 244, 247, 250, 261, 262, 282, 284, 296, 312, 326, 348, 359], "ζ = 1/2": [-40, 24, 27, 27, 30, 36, 36, 43, 45, 45, 49, 52, 57, 64, 67, 73, 84, 87, 88, 96, 99, 99, 101, 110, 110, 113, 118, 129, 131, 133, 141, 141, 151, 156, 160, 172, 173, 174, 177, 179, 182, 204, 209, 213, 217, 223, 230, 233, 237, 238, 241, 242, 246, 250, 261, 262, 279, 285, 298, 310, 331, 344, 361]}, "(ζ, ζ, 0)": {"ζ = 0": [-41, 0, 0, 0, 36, 36, 39, 44, 45, 48, 49, 49, 61, 62, 65, 80, 81, 90, 91, 94, 97, 101, 105, 106, 113, 114, 125, 126, 129, 134, 134, 140, 146, 158, 167, 170, 170, 170, 178, 179, 185, 199, 214, 214, 222, 224, 228, 229, 235, 237, 241, 245, 248, 250, 262, 262, 283, 284, 295, 317, 320, 354, 355], "ζ = 1/3*": [-40, 25, 26, 27, 32, 33, 34, 38, 44, 48, 52, 56, 57, 69, 70, 74, 75, 84, 88, 97, 99, 99, 102, 109, 111, 114, 115, 128, 133, 135, 141, 141, 154, 154, 159, 171, 172, 173, 179, 180, 181, 205, 209, 212, 219, 219, 231, 235, 238, 239, 241, 242, 244, 251, 261, 263, 278, 289, 297, 310, 332, 341, 360], "ζ = 1/2": [-40, 24, 27, 27, 30, 36, 36, 43, 45, 45, 49, 52, 57, 64, 67, 73, 84, 87, 88, 96, 99, 99, 101, 110, 110, 113, 118, 129, 131, 133, 141, 141, 151, 156, 160, 172, 173, 174, 177, 179, 182, 204, 209, 213, 217, 223, 230, 233, 237, 238, 241, 242, 246, 250, 261, 262, 279, 285, 298, 310, 331, 344, 361]}, "(0, 0, ζ)": {"ζ = 0": [-25, 0, 0, 0, 36, 36, 39, 39, 46, 48, 49, 49, 61, 61, 65, 80, 80, 91, 94, 94, 97, 105, 105, 105, 114, 114, 126, 126, 127, 134, 134, 140, 158, 161, 167, 170, 170, 170, 170, 185, 185, 199, 214, 214, 224, 224, 224, 228, 237, 237, 237, 245, 248, 248, 262, 262, 284, 284, 317, 320, 320, 327, 355], "ζ = 1/4*": [26, 26, 33, 44, 44, 45, 52, 52, 60, 61, 61, 73, 73, 73, 79, 87, 89, 89, 93, 101, 101, 106, 106, 114, 119, 119, 124, 124, 125, 129, 129, 141, 150, 151, 151, 161, 175, 177, 177, 189, 189, 194, 198, 204, 204, 214, 214, 214, 221, 221, 230, 242, 242, 244, 256, 256, 293, 293, 305, 312, 312, 315, 328], "ζ = 1/2": [-29, 18, 18, 50, 50, 53, 55, 59, 59, 62, 62, 72, 72, 76, 76, 90, 90, 99, 102, 102, 110, 111, 111, 111, 116, 118, 118, 128, 131, 131, 131, 131, 141, 152, 152, 162, 162, 163, 169, 169, 176, 182, 189, 196, 196, 200, 200, 200, 220, 220, 226, 229, 229, 236, 237, 237, 297, 302, 309, 309, 318, 321, 321]}}, "density_of_states": {"bin_width_cm-1": 20, "percent_of_modes": [1, 6, 9, 7, 8, 10, 9, 5, 8, 5, 8, 7, 5, 1, 3, 5, 2, 1, 0], "percent_imaginary": 0.8}, "mean_frequency_cm-1": null, "zero_point_energy_meV_per_atom": null, "vibrational_entropy_J_per_K_mol_atoms": null, "isochoric_heat_capacity_J_per_K_mol_atoms": null}, "ground_state": {"method": "r²SCAN", "program": "our DFT code", "energy_above_hull_meV_per_atom": 0, "magnetic_order": "none"}, "notes_on_the_results": {"notes": ["There are imaginary modes at 4 of the 4 wavevectors that were calculated. The lowest calculated mode is 41i cm⁻¹ at Γ. It has 82% of its kinetic energy on Pb and 17% on F, and moves the atoms mostly along c. Pb moves furthest. So the crystal would distort at 0 K, unless zero-point motion prevents it. Heat can make such a structure stable, which harmonic phonons can't show.", "The optical frequencies at Γ are without the shift of the longitudinal modes, which takes none above the highest.", "The sums over the modes don't count as values, since they need every mode to be real. With every imaginary mode, which is 0.8% of all, taken as a real one of the same size, the sums over the zone give a mean frequency of 154 cm⁻¹, a zero-point energy of 28.6 meV per atom, and at 298 K an entropy of 38.0 and a heat capacity of 23.5 J/(K·mol of atoms). The lowest gap in the spectrum runs from 263 to 278 cm⁻¹."]}, "run_times": {"this_property": ["Our DFT code, r²SCAN single point (21 atoms, 72 k-points): 21 s on 4 vCPUs (AMD EPYC).", "Our DFT code, r²SCAN single point, 115 runs: from 11 s (21 atoms, 72 k-points) to 55 s (42 atoms, 36 k-points) on 16 vCPUs (AMD EPYC), summing to 49 min.", "Our DFT code, r²SCAN DFPT permittivity and Born charges with their ground state (21 atoms, 54 k-points, further k-points of its own for the field's response): 19 s on 16 vCPUs (AMD EPYC).", "phonopy, phonon spectrum and thermal properties from given force constants (21 atoms): 7 s on 4 vCPUs (AMD EPYC).", "phonopy, phonon density of states from given force constants (21 atoms): 4 s on 4 vCPUs (AMD EPYC).", "phonopy, phonon dispersion from given force constants (21 atoms): 2 s on 4 vCPUs (AMD EPYC).", "Together these used 13 vCPU-hours."]}}